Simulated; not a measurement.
{"formula": "W2Pd3Pt4", "space_group": "C2/m", "property": "orbital make-up of the electronic states", "method": {"name": "r²SCAN, with Löwdin's projections of the states", "program": "our DFT code", "known_error": "In our tests on 61 crystals, our DFT code and VASP agreed within 0.05 eV on a centre and 1 point on a share nine times in ten, but another choice of orbitals often changes a share by 10 to 60% of itself, and typically moves a centre by 0.1 eV, or by 0.3 for an early metal's d and 0.7 for a metal's p."}, "notes": ["Our DFT code projects the states on free atoms' orbitals, made orthogonal by Löwdin's method, and our own script averages over energy, so counts and shares are approximate.", "A shell's centre is the mean energy of the middle 80% of its filled states, over all its element's atoms, and its marks are the means around their 10% and 90% points. Its count includes its share of the bonds, so a formally empty shell has one too.", "Energies are from the Fermi level, and states are counted down to −12 eV, or −17 for W 5d. A shell may have gaps between its marks, so its centre is a mean and needn't be a level. Weight in a distant band can pull a mark far out, and the centre too.", "Densities of states are of both spins, and are converged to about 5%, except beside narrow peaks and in dips. Those at the Fermi level are averaged over about 0.1 eV, so beside a steep edge they take in its tail.", "The rest of the states lies in shells that aren't named, such as most elements' outer s, or in no orbital, as between the atoms. Most metals' empty p shells aren't projected on, so their neighbours' counts and shares take in part of that weight.", "These states are calculated without spin–orbit coupling, which would split Pt 5d and W 5d."], "values": {"filled_shells": {"W 5d": {"electrons_per_atom": 4.8, "centre_eV": -3.5, "lower_mark_eV": -6.4, "upper_mark_eV": -0.7}, "Pd 4d": {"electrons_per_atom": 9.2, "centre_eV": -3.55, "lower_mark_eV": -6.0, "upper_mark_eV": -1.2}, "Pt 5d": {"electrons_per_atom": 8.9, "centre_eV": -3.99, "lower_mark_eV": -6.3, "upper_mark_eV": -1.3}}, "states_at_the_fermi_level_per_eV_per_atom": 0.4, "mean_states_per_eV_per_atom_in_ranges_from_the_fermi_level": {"−1.5 to 0 eV": 0.82, "−0.3 to 0 eV": 0.44, "0 to 0.3 eV": 0.41, "0 to 1.5 eV": 0.77}, "shares_at_the_fermi_level_percent": {"W 5d": 37, "Pt 5d": 29, "Pd 4d": 20, "the rest": 14}, "states_at_the_fermi_level_per_eV_per_atom_of_its_element": {"W 5d": 0.68, "Pd 4d": 0.24, "Pt 5d": 0.27}}, "structure": {"cell": {"a": 8.739, "b": 3.897, "c": 8.321, "beta": 107.65}, "sites": [["W", "4i", 0.3304, 0, 0.7712], ["Pd", "2a", 0, 0, 0], ["Pd", "4i", 0.328, 0, 0.442], ["Pt", "4i", 0.001, 0, 0.3252], ["Pt", "4i", 0.3321, 0, 0.1083]], "relaxed_in": "r²SCAN", "starting_structure": "a calculated one from the Alexandria database"}, "ground_state": {"method": "r²SCAN", "program": "our DFT code", "energy_above_hull_meV_per_atom": 17, "magnetic_order": "none"}, "notes_on_the_results": {"notes": ["Within 1.5 eV of the Fermi level the density of states, per eV and atom and averaged over about 0.1 eV, is highest (1.14) at +1.15 eV. Within 1.5 eV of the Fermi level it is lowest (0.40) at the Fermi level."]}, "run_times": {"this_property": ["Our DFT code, r²SCAN single point with density of states (9 atoms, 500 k-points, 3,249-point k-mesh for the density of states): 55 s on 16 vCPUs (AMD EPYC)."]}}